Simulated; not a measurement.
{"formula": "MgCrO3", "space_group": "P-1", "property": "infrared spectrum", "method": {"name": "r²SCAN+U (U = 1 eV on Cr), from the harmonic vibrations at Γ and the Born charges, with those charges from Berry phases, and with the electronic permittivity in HSE06", "program": "dft", "known_error": "In our tests of r²SCAN on 200 measured infrared and Raman lines of 41 crystals, half of the frequencies were within 1.6% and nine in ten within 7%, soft ones worst, but no intensity was compared with a measurement; none of those tests was on a magnet."}, "notes": ["In our tests HSE06's electronic permittivity was 5% below the measured one in MnO, and 7 to 25% below PBEsol+U's in four oxides.", "By symmetry, the optical modes are 15Ag, seen in Raman spectra alone; and 12Au, seen in infrared spectra alone.", "Only a few kinds of bond are examined in naming a mode's motion, so it may also stretch others.", "The lines are at their harmonic, transverse frequencies. Stability away from Γ wasn't calculated. Intensities are areas, averaged over directions and for a mole of the formula as it's written. A relative one has the largest as 100, and is null where symmetry forbids the line. Only the main shares of the kinetic energy are given.", "The remaining notes are on the crystal's structure and ground state.", "r²SCAN+U can choose the wrong magnetic order, or give one to a crystal that really has none.", "With a U, an order of the d orbitals can distort a crystal far more than it really does."], "caution": "Some of these results are doubtful; see the notes after them.", "structure": {"cell": {"a": 4.911, "b": 4.977, "c": 5.337, "alpha": 92.37, "beta": 115.64, "gamma": 118.55}, "sites": [["Mg", "2i", 0.2089, 0.3492, 0.0739], ["Cr", "2i", 0.1962, 0.836, 0.5403], ["O", "2i", 0.0171, 0.9573, 0.7344], ["O", "2i", 0.2886, 0.5684, 0.7279], ["O", "2i", 0.3152, 0.7783, 0.2581]], "relaxed_in": "r²SCAN+U (U = 1 eV on Cr)", "starting_structure": "a calculated one from the Alexandria database"}, "values": {"infrared_active_lines": 12, "strongest_line_cm-1": 530, "its_intensity_km_per_mol": 888, "total_intensity_km_per_mol": 5067, "highest_polar_longitudinal_frequency_cm-1": 805, "lines": [{"frequency_cm-1": 230, "symmetry": "Ag", "relative_intensity": null, "raman_active": true, "kinetic_energy": "Cr 72%"}, {"frequency_cm-1": 236, "symmetry": "Ag", "relative_intensity": null, "raman_active": true, "kinetic_energy": "O 68%, Mg 30%"}, {"frequency_cm-1": 264, "symmetry": "Au", "relative_intensity": 35, "raman_active": false, "kinetic_energy": "Mg 55%, O 33%"}, {"frequency_cm-1": 293, "symmetry": "Au", "relative_intensity": 31, "raman_active": false, "kinetic_energy": "Mg 50%, Cr 31%, O 19%"}, {"frequency_cm-1": 310, "symmetry": "Au", "relative_intensity": 9, "raman_active": false, "kinetic_energy": "Mg 57%, Cr 24%, O 19%"}, {"frequency_cm-1": 314, "symmetry": "Ag", "relative_intensity": null, "raman_active": true, "kinetic_energy": "O 79%"}, {"frequency_cm-1": 321, "symmetry": "Ag", "relative_intensity": null, "raman_active": true, "kinetic_energy": "Mg 54%, O 24%, Cr 22%"}, {"frequency_cm-1": 332, "symmetry": "Ag", "relative_intensity": null, "raman_active": true, "kinetic_energy": "Mg 62%, Cr 33%"}, {"frequency_cm-1": 340, "symmetry": "Au", "relative_intensity": 68, "raman_active": false, "kinetic_energy": "O 74%, Mg 21%"}, {"frequency_cm-1": 347, "symmetry": "Ag", "relative_intensity": null, "raman_active": true, "kinetic_energy": "Mg 65%, O 22%"}, {"frequency_cm-1": 370, "symmetry": "Ag", "relative_intensity": null, "raman_active": true, "kinetic_energy": "O 49%, Cr 33%, Mg 18%"}, {"frequency_cm-1": 382, "symmetry": "Au", "relative_intensity": 49, "raman_active": false, "kinetic_energy": "O 68%, Mg 17%"}, {"frequency_cm-1": 410, "symmetry": "Ag", "relative_intensity": null, "raman_active": true, "kinetic_energy": "O 60%, Cr 33%"}, {"frequency_cm-1": 421, "symmetry": "Au", "relative_intensity": 36, "raman_active": false, "kinetic_energy": "O 68%, Mg 22%"}, {"frequency_cm-1": 439, "symmetry": "Ag", "relative_intensity": null, "raman_active": true, "kinetic_energy": "Cr 44%, O 33%, Mg 24%"}, {"frequency_cm-1": 456, "symmetry": "Au", "relative_intensity": 96, "raman_active": false, "kinetic_energy": "O 81%", "motion": "stretches Cr–O"}, {"frequency_cm-1": 478, "symmetry": "Au", "relative_intensity": 54, "raman_active": false, "kinetic_energy": "O 88%", "motion": "stretches Cr–O"}, {"frequency_cm-1": 491, "symmetry": "Ag", "relative_intensity": null, "raman_active": true, "kinetic_energy": "O 94%", "motion": "stretches Cr–O"}, {"frequency_cm-1": 499, "symmetry": "Ag", "relative_intensity": null, "raman_active": true, "kinetic_energy": "O 80%"}, {"frequency_cm-1": 524, "symmetry": "Ag", "relative_intensity": null, "raman_active": true, "kinetic_energy": "O 91%", "motion": "stretches Cr–O"}, {"frequency_cm-1": 530, "symmetry": "Au", "relative_intensity": 100, "raman_active": false, "kinetic_energy": "O 74%, Cr 22%", "motion": "stretches Cr–O"}, {"frequency_cm-1": 541, "symmetry": "Au", "relative_intensity": 31, "raman_active": false, "kinetic_energy": "O 92%", "motion": "stretches Cr–O"}, {"frequency_cm-1": 591, "symmetry": "Au", "relative_intensity": 44, "raman_active": false, "kinetic_energy": "O 75%, Cr 22%", "motion": "stretches Cr–O"}, {"frequency_cm-1": 612, "symmetry": "Ag", "relative_intensity": null, "raman_active": true, "kinetic_energy": "O 93%", "motion": "stretches Cr–O"}, {"frequency_cm-1": 663, "symmetry": "Ag", "relative_intensity": null, "raman_active": true, "kinetic_energy": "O 89%", "motion": "stretches Cr–O"}, {"frequency_cm-1": 671, "symmetry": "Au", "relative_intensity": 15, "raman_active": false, "kinetic_energy": "O 94%", "motion": "stretches Cr–O"}, {"frequency_cm-1": 702, "symmetry": "Ag", "relative_intensity": null, "raman_active": true, "kinetic_energy": "O 98%", "motion": "stretches Cr–O"}]}, "ground_state": {"method": "r²SCAN+U", "program": "dft", "energy_above_hull_meV_per_atom": 68, "magnetic_order": "ferromagnetic", "kind_of_order_is_decided_in_this_method": false}, "notes_on_the_results": {"notes": ["The second strongest line, at 456 cm⁻¹, is 96% as strong as the strongest, so a small error could make them change places.", "The Born charges, as means over directions and each element's atoms, are 2.43 for Mg, 4.28 for Cr and −2.24 for O. A line's dipole needn't follow from the mean Born charges, since their principal values run from 2.01 to 2.95 for Mg, from 2.53 to 5.50 for Cr and from −3.63 to −1.16 for O.", "The remaining notes are on the crystal's structure and ground state.", "The crystal's relaxation began in space group R-3 with 10 atoms in the primitive cell, and didn't keep that symmetry.", "Learned potentials relaxed some other structures of this formula and put them higher, and DFT didn't calculate them, so one may still be lower.", "The magnetic order is undecided, since the lowest states are too close to rank with confidence.", "In our tests on oxides of tetravalent or pentavalent Cr, so narrow a gap in r²SCAN with a U was typically a quarter of HSE06's. So it may be several times too narrow, though the only one that we could set against measurement was too wide."]}, "run_times": {"this_property": ["r²SCAN+U finite-difference Γ-point phonons with their ground state (10 atoms, 448 k-points, spin-polarised): 10 min on 16 vCPUs (Intel Xeon).", "r²SCAN+U single point with Berry-phase polarisation, 31 runs (10 atoms, 448 k-points, spin-polarised): 9 to 61 s each on 16 vCPUs, summing to 16 min.", "HSE06 single point (10 atoms, 100 k-points, spin-polarised): 2.0 min on 16 vCPUs (Intel Xeon).", "HSE06 DFPT permittivity and Born charges with their ground state (10 atoms, 100 k-points, further k-points of its own for the field's response, spin-polarised): 5.1 min on 16 vCPUs (Intel Xeon).", "Together these used 8.9 vCPU-hours."]}}